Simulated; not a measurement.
{"material": "amorphous Zr₃₆Ir₂₆Cu₂₁Ta₁₇", "nominal_atomic_percent": {"Cu": 21.0, "Ir": 26.0, "Ta": 17.0, "Zr": 36.0}, "how_its_cells_were_made": "The learned potential PET-MAD-S 1.6 cooled 6 melts of about 100 atoms (starting temperature 2500 to 2800 K) at 20 to 22 K/ps, with its pressure corrected to DFT's, to 45% of their starting temperature, and then to 300 K in a few ps. VASP, in r²SCAN at one k-point, without spin, then relaxed each glass's atoms and volume at 0 K. So fast a quench leaves more disorder than a real glass has, and the composition may really crystallise or unmix.", "cells": 6, "density": {"method": "The volume that VASP's r²SCAN gave after the learned potential's quench.", "known_error": "Against 31 measured amorphous metals it was 3% high on average, and its root-mean-square error in a change was 9%.", "g_per_cm3": 11.9}, "resistivity": {"method": "Calculated by the Kubo–Greenwood formula, in r²SCAN without spin, by our plane-wave PAW DFT code, at 500 eV on a shifted 3×3×3 mesh. The formula's delta function is broadened to a half-width of 0.1 eV at 1/e of its height. The cells' conductivities are averaged over the axes and then over the cells. The structure is VASP's relaxed one, with no thermal motion, so the temperature enters only by the Fermi function. Spin–orbit coupling, localisation beyond the cell, and a real sample's impurities, voids and surfaces are left out.", "known_error": "It narrowly missed our bar on 93 measured amorphous metals with under 40% of Mn, Fe and Co. It was about 10% low on average, and the root-mean-square error of the logarithm was 26% (32% among films), against 53% for one constant. By a split made afterwards, the 71 that are based on transition metals give 21% against 28%, with 83% of clearly different pairs in the right order, where our bar is 85%. All ten that measure over 300 µΩ cm came out at 0.4 to 0.7 of that. Only one of the 93 held nitrogen, and none was a boride or phosphide of an early transition metal.", "numerical_tests": "In tests on other cells, a 4×4×4 mesh moved seven resistivities by −2 to +7%. In PBEsol, 200 atoms moved three glasses' by about 1%, and raised a better conductor's by 19%. Our own sum on VASP's matrix elements agreed within 3% in three cells, in r²SCAN and PBEsol.", "cautions": ["Some of these results are doubtful; see the notes after them."], "at_300_k_microohm_cm": 175.0, "its_standard_error_over_the_cells": 5.0, "by_cell_microohm_cm": {"1": 196.0, "2": 162.0, "3": 167.0, "4": 174.0, "5": 177.0, "6": 179.0}, "at_other_broadenings_microohm_cm": {"0.05 eV": 182.0, "0.2 eV": 174.0, "0.4 eV": 169.0}, "notes_on_the_results": {"cautions": ["In cells 2 and 5, the program found no broadening at which the conductivity is level at 300 K.", "Among the checked alloys that were calculated at 100 to 200 µΩ cm, one constant did as well as this method (22%), so a small difference from another such alloy may not be real."]}}, "thermal_conductivity": {"method": "The electrons' part is from the same Kubo–Greenwood sums, in r²SCAN without spin, by our plane-wave PAW DFT code. The vibrations' part is by the harmonic theory of Allen and Feldman, in r²SCAN without spin, by our plane-wave PAW DFT code. That relaxed the atoms of cells 1 and 2 again, and found the force constants by perturbation theory, at 500 eV and Γ with the levels smeared by 0.2 eV. They were interpolated to 4×4×4 wavevectors, and the theory's delta function was given a standard deviation of 0.44 meV. The structure is frozen at every temperature. Anharmonicity and the long free paths of sound waves are left out.", "known_error": "It failed our check on 17 totals from laboratories, with a root-mean-square error of the logarithm of 44%, against 42% for a guess from one resistivity for all. Without one paper's three Fe–Sn films, whose values are indirect, those are 27 and 39%. By a split made afterwards, the seven non-magnetic ones, all bulk glasses of Zr or Pd, give 9 and 15%, but are too few to judge by. The electrons' part has the resistivity's error. In five non-magnetic glasses the vibrations' part was 0.4 to 0.8 of what the measured total leaves after the Wiedemann–Franz law. Only room temperature was compared.", "total_at_300_k_w_per_m_k": 4.68, "electrons_part_at_300_k_w_per_m_k": 4.19, "their_lorenz_number_v2_per_k2": 2.45e-08, "vibrations_part_at_300_k_w_per_m_k": 0.48, "total_by_temperature_w_per_m_k": {"100 K": 1.79, "150 K": 2.54, "200 K": 3.26, "250 K": 3.97, "300 K": 4.68, "400 K": 6.09, "500 K": 7.51, "600 K": 8.94}}, "thermopower": {"method": "The same Kubo–Greenwood sums, in r²SCAN without spin, by our plane-wave PAW DFT code.", "known_error": "It isn't converged in the mesh or the broadening, and halving or doubling that flipped its sign in about a third of 270 alloys. In three papers' nine glasses, eight of them based on Ca or Ga, its sign was right, and its root-mean-square error was 4 µV/K, against 6 for guessing zero. It didn't follow their changes with composition.", "at_300_k_microvolt_per_k": 1.2, "its_standard_error_over_the_cells": 1.0, "at_other_broadenings_microvolt_per_k": {"0.05 eV": 0.4, "0.2 eV": 1.7}}, "density_of_states": {"method": "Our sums over the same levels, in r²SCAN without spin, by our plane-wave PAW DFT code, each broadened by exp(−x²/s²) with s = 0.15 eV, and counting both spins.", "known_error": "It wasn't checked against measurements. A measured Sommerfeld coefficient is larger than the bare one, by the electrons' coupling to vibrations and spins.", "at_the_fermi_level_per_ev_and_atom": 0.72, "bare_sommerfeld_coefficient_mj_per_k2_and_mole_of_atoms": 1.7, "by_depth_below_the_fermi_level_per_ev_and_atom": {"0.5 eV": 0.8, "1 eV": 0.76, "1.5 eV": 0.69, "2 eV": 0.85, "2.5 eV": 1.35, "3 eV": 1.74, "3.5 eV": 1.96, "4 eV": 1.89, "4.5 eV": 1.43, "5 eV": 0.9, "5.5 eV": 0.46, "6 eV": 0.25, "6.5 eV": 0.17, "7 eV": 0.11, "7.5 eV": 0.09, "8 eV": 0.06}}, "thermodynamics": {"method": "Our harmonic sums over the modes of cells 1 and 2, in r²SCAN without spin, by our plane-wave PAW DFT code, at constant volume and with no part for electrons or spins.", "known_error": "They weren't checked against measurements. They leave out anharmonicity, expansion, the glass transition and the configurational entropy.", "heat_capacity_j_per_g_k": {"100 K": 0.142, "150 K": 0.168, "200 K": 0.18, "250 K": 0.185, "300 K": 0.189, "400 K": 0.192, "500 K": 0.194, "600 K": 0.195}, "vibrational_entropy_at_300_k_j_per_k_and_mole_of_atoms": 39.0, "zero_point_energy_mev_per_atom": 25.2}, "run_times": ["r²SCAN ground state and Kubo–Greenwood sums in our DFT code, 6 runs (100 atoms): 377 to 463 s each on 16 vCPUs (AMD EPYC).", "r²SCAN relaxation, perturbation theory and Allen–Feldman sums in our DFT code, 2 runs (100 atoms): 1,066 to 1,171 s each on 16 vCPUs (AMD EPYC)."]}